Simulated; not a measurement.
{"formula": "La1.5Lu0.5O3", "space_group": "Ia-3", "property": "random alloy", "of": {"alloy": "(La1-xLux)2O3", "x": 0.25}, "method": {"name": "r²SCAN on a special quasirandom cell of 120 atoms, at 0 K and without the entropy of mixing; the gap is HSE06's without spin–orbit coupling, self-consistent on one k-point, plus what a dense mesh adds in the end members, and with degenerate band edges averaged", "program": "The DFT code, and icet 4.0 for the arrangement"}, "notes": ["The distances are means over each shared site's 6 nearest atoms.", "Lu is spread evenly over 2 kinds of site, though real atoms may prefer one.", "The formation energy is relative to double hcp La, hcp Lu (ferromagnetic in r²SCAN, unlike the real metal; the moments lower it by about 25 meV per atom) and O₂ molecules.", "Our list of phases has no other structure of this formula, so none was compared."], "caution": "Some of these results are doubtful; see the notes after them.", "structure": {"cell": {"a": 11.119}, "sites": [[{"La": 0.75, "Lu": 0.25}, "8a", 0, 0, 0], [{"La": 0.75, "Lu": 0.25}, "24d", 0.2791, 0, 0.25], ["O", "48e", 0.101, 0.1402, 0.6286]], "relaxed_in": "r²SCAN", "starting_structure": "one between the relaxed La2O3 and Lu2O3, both begun in the structure of La2O3, which is a calculated one from the Materials Project"}, "values": {"band_gap_eV": 4.84, "band_gap_with_spin_orbit_eV": 4.76, "gap_type": null, "bowing_at_this_x_eV": null, "end_members_gaps_in_this_structure_eV": {"La2O3": 4.92, "Lu2O3": 5.36}, "mixing_energy_meV_per_atom": 33.2, "interaction_parameter_eV_per_shared_site": 0.443, "formation_energy_eV_per_atom": -3.692, "density_g_per_cm3": 6.65, "volume_Å3_per_atom": 17.18, "volume_above_vegards_law_percent": -0.1, "mean_nearest_neighbour_distances_Å": {"La–O": 2.43, "Lu–O": 2.28}}, "ground_state": {"method": "r²SCAN", "program": "dft", "energy_above_hull_meV_per_atom": 41}, "notes_on_the_results": {"notes": ["The valence top has only 41% of its weight at H, unlike an end member's, so the gap counts as neither direct nor indirect. It may be narrower in a larger cell.", "The gap with spin–orbit coupling is HSE06's, less the 0.08 eV that the coupling takes from r²SCAN's gap in this cell.", "The bowing has no value, since a band edge is unlike the end members'. Taken as they stand, the gaps would give 1.23 eV.", "That figure is of the gap from H to Γ, which is 4.92 eV in La2O3 and 5.52 in Lu2O3.", "Among measured and predicted phases the hull is of La2O3 (P-3m1) and LaLuO3 (Pnma), and lies 8 meV per atom below the end members in this structure, from which the mixing energy is taken.", "The structure is the supercell's average, in La2O3's symmetry, and the atoms lie up to 0.29 Å from its sites. A learned potential took the relaxation's first steps, and DFT finished it."], "on_the_method": {"known_error": "In our tests on crystals other than halides to which it gave 4 to 6 eV, HSE06 missed 14 measured band gaps by 0.4 eV on average, nearly always too narrow, and 28 edges of absorption by as much, either way."}}, "run_times": {"this_property": ["The learned potential PET-MAD, first guess at the structure, which DFT may not use, 2 runs (40 atoms): 15 to 16 s each on 4 vCPUs (AMD EPYC).", "r²SCAN single point, 3 runs (40 atoms): from 11 s (4×4×4 k-mesh) to 14 s (5×5×5 k-mesh) on 16 vCPUs (AMD EPYC), summing to 37 s.", "r²SCAN single point, 3 runs (40 atoms): from 30 s (24 k-points) to 32 s (3×3×3 k-mesh, spin-polarised) on 4 vCPUs (AMD EPYC), summing to 92 s.", "r²SCAN relaxation, 3 runs: from 11 s (40 atoms, 3×3×3 k-mesh, 5 steps) to 3.7 min (120 atoms, 2×2×2 k-mesh, 6 steps) on 16 vCPUs (AMD EPYC), summing to 4.1 min.", "r²SCAN single point with band energies, 5 runs: from 12 s (40 atoms, 3×3×3 k-mesh, bands at 19 k-points) to 31 s (120 atoms, 1 k-point, bands at 2 k-points) on 16 vCPUs (AMD EPYC), summing to 95 s.", "r²SCAN single point with band energies, 3 runs (40 atoms, bands at 2 k-points): from 16 s (3×3×3 k-mesh) to 16 s (3 k-points) on 4 vCPUs (AMD EPYC), summing to 48 s.", "The learned potential PET-MAD, relaxations of the shaken end members, with the choice of their supercell (120 atoms): 77 s on 4 vCPUs (AMD EPYC).", "HSE06 single point with band energies, 3 runs (40 atoms, bands at 2 k-points): from 30 s (2×2×2 k-mesh) to 1.9 min (3 k-points) on 16 vCPUs (AMD EPYC), summing to 4.0 min.", "HSE06 single point with band energies (40 atoms, 3×3×3 k-mesh, bands at 2 k-points): 65 s on 32 vCPUs (AMD EPYC).", "icet and the learned potential PET-MAD, search for a special quasirandom structure, and its relaxation to start DFT from (120 atoms): 2.2 min on 4 vCPUs (AMD EPYC).", "r²SCAN+SOC single point with band energies, 3 runs (bands at 2 k-points): from 21 s (40 atoms, 3 k-points) to 3.4 min (120 atoms, 1 k-point) on 16 vCPUs (AMD EPYC), summing to 4.2 min.", "HSE06 single point with unfolded bands (120 atoms, 1 k-point, bands at 2 k-points): 27 min on 32 vCPUs (AMD EPYC).", "Together these used 19 vCPU-hours.", "Its runs, timed or not, include those on its pure end members."]}}